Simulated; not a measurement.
{"formula": "La6SbSe2S3", "space_group": "C2/m", "property": "optical response and colour of a metal", "method": {"name": "r²SCAN+rVV10", "program": "dft", "known_error": "In our tests on 21 metals, its reflectance near 633 nm missed the measured one by 4 percentage points in the median, but by 19 to 28 in copper, TiN and AuAl₂, and in an earlier test by 38 in VN."}, "notes": ["The spectrum is that of independent particles, without local fields or spin–orbit coupling. The free electrons' damping isn't calculated, but taken as 0.1 eV. The transitions between bands are smeared by 0.1 eV, and their lifetimes, which would smooth peaks and dips, are left out.", "A reflectance is a flat surface's at normal incidence, and the colour is that of its mirror reflection in daylight. They and ε are means over polarisations. The film is free-standing and has that mean ε, and the sunlight is AM1.5G. The sphere is far smaller than the wavelength, and a value for a range is a mean over photon energy. The dip is the lowest clear local minimum from 390 to 750 nm, and its place is only rough.", "r²SCAN+rVV10 misplaces the f levels of La, so the transitions from or to them are unreliable.", "The lowest plasmon is taken as the first energy at which ε₁ rises through zero with an ε₂ under 2, or under 5 if that zero is sharp. The strongest peak of energy loss can lie far higher. Over 8 eV ε₁ often grazes zero, so the plasmon can be many eV wide, and another zero could have counted. Its energy hasn't been tested against measurement."], "structure": {"cell": {"a": 18.7, "b": 4.275, "c": 8.576, "beta": 103.83}, "sites": [["La", "4i", 0.1622, 0, 0.5921], ["La", "4i", 0.1733, 0, 0.0741], ["La", "4i", 0.4972, 0, 0.2672], ["Sb", "2a", 0, 0, 0], ["Se", "4i", 0.3312, 0, 0.6645], ["S", "2c", 0, 0, 0.5], ["S", "4i", 0.3349, 0, 0.1699]], "relaxed_in": "r²SCAN+rVV10", "starting_structure": "a calculated one from the Alexandria database"}, "values": {"unscreened_plasma_energy_of_free_electrons_eV": 3.02, "least_unscreened_plasma_energy_over_polarisations_eV": 2.55, "polarisation_of_plasmon_and_onset": "in the direction in which the crystal conducts best", "lowest_plasmon_eV": 11.41, "interband_onset_eV": null, "reflectance_percent": {"450 nm": 24, "550 nm": 19, "633 nm": 18, "650 nm": 22}, "permittivity_at_633_nm": {"ε1": 0.75, "ε2": 2.8}, "dip_in_reflectance": {"wavelength_nm": 600, "reflectance_percent": 16}, "interband_ε2": {"0.5 eV": 70, "0.75 eV": 35, "1 eV": 12, "1.25 eV": 5.6, "1.5 eV": 3.4, "2 eV": 2.7, "3 eV": 4.5, "5 eV": 6.3}, "colour_CIELAB": {"L*": 51, "a*": -2, "b*": -9, "C*": 9}, "sunlight_absorbed_by_an_opaque_piece_percent": 52, "daylight_through_a_10_nm_film_percent": 68, "width_of_hyperbolic_range_eV": 0.0, "absorption_of_a_small_sphere_in_water_um2_per_um3": {"400 to 700 nm": 21, "700 to 1350 nm": 21}, "mean_interband_ε2_from_800_to_2500_nm": 21}, "ground_state": {"method": "r²SCAN+rVV10", "program": "dft", "energy_above_hull_meV_per_atom": 22, "magnetic_order": "none"}, "notes_on_the_results": {"notes": ["The free electrons' plasma energy is 3.02 eV (3.3 at 48° from a, 3.1 along b and 2.6 at 34° from c). The plasmon is given for light polarised in the direction in which the crystal conducts best. That polarisation's ε₁ first rises through zero at 1.88 eV, but with an ε₂ of 2.6 that is too damped to count as a plasmon. With such a loss a zero counts only if its width is under a fifth of its energy, and this one's width is 0.49 eV. The lowest zero that is sharp, or has little loss, is the plasmon at 11.41 eV.", "Up to 8 eV, the mean ε₂ of the transitions between bands has local peaks of 5.0 at 2.7 eV, 5.1 at 4.0 eV and 8.2 at 5.4 eV. For light polarised in the direction in which the crystal conducts best, the ε₂ of the transitions between bands is already over 1 at 0.3 eV, the lowest energy that is looked at, so no onset is given. A clear window, in which it stays under 1 just above the plasmon, is looked for only where the plasmon lies under 5 eV.", "Between 0.5 and 5 eV, a small sphere of it in water absorbs with its most prominent peak at 1.61 eV, where its cross-section for each volume is 53 μm² per μm³ and ε is −3.3 + 2.7i for the polarisation that absorbs most. The sphere's plasmon needs ε₁ near −3.5 and a small ε₂.", "From 6.71 eV to 7.22 eV, ε₁ is negative for one polarisation and positive for another, and that is the widest of several such stretches. But to count as hyperbolic it has to be larger in size than ε₂ in both, and no such range is 0.05 eV wide. Within that stretch it comes nearest at 6.78 eV, where ε is −0.37 + 7.2i along b and 0.34 + 7.0i at 6° from c."]}, "run_times": {"this_property": ["r²SCAN+rVV10 single point with independent-particle optics (12 atoms, 200 k-points, 100-point k-mesh for the optics, 230 bands, k·p interpolation between the k-points): 79 s on 16 vCPUs (AMD EPYC)."]}}